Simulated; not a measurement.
{"formula": "C16H21NO2", "space_group": "P2_1", "property": "orbital make-up of the electronic states", "method": {"name": "r²SCAN+rVV10, with Löwdin's projections of the states", "program": "our DFT code", "known_error": "In our tests on 61 crystals, our DFT code and VASP agreed within 0.05 eV on a centre and 1 point on a share nine times in ten, but another choice of orbitals often changes a share by 10 to 60% of itself, and typically moves a centre by 0.1 eV, or by 0.3 for an early metal's d and 0.7 for a metal's p."}, "notes": ["Our DFT code projects the states on free atoms' orbitals, made orthogonal by Löwdin's method, and our own script averages over energy, so counts and shares are approximate.", "A shell's centre is the mean energy of the middle 80% of its filled states, over all its element's atoms, and its marks are the means around their 10% and 90% points. Its count includes its share of the bonds, so a formally empty shell has one too.", "What a shell has below the lowest energy that is counted, as in the 2s bands of N, O and F, is left out, so its count can be short.", "Energies are from the valence-band top, and states are counted down to −12 eV. A shell may have gaps between its marks, so its centre is a mean and needn't be a level. Weight in a distant band can pull a mark far out, and the centre too.", "The shares of the highest filled and the lowest empty state are means over any states that are degenerate with them. Those within 0.3 eV can differ, since a flatter band nearby can outweigh that state.", "The rest of the states lies in shells that aren't named, such as most elements' outer s, or in no orbital, as between the atoms.", "The remaining notes are on the crystal's structure and ground state.", "In a crystal of molecules, the gap in r²SCAN+rVV10 was typically 35 to 45% narrower than by G₀W₀ in our tests."], "values": {"filled_shells": {"C 2p": {"electrons_per_atom": 2.9, "centre_eV": -5.07, "lower_mark_eV": -9.3, "upper_mark_eV": -1.9}, "H 1s": {"electrons_per_atom": 0.7, "centre_eV": -5.33, "lower_mark_eV": -9.7, "upper_mark_eV": -2.7}, "O 2p": {"electrons_per_atom": 4.4, "centre_eV": -4.62, "lower_mark_eV": -8.8, "upper_mark_eV": -2.0}, "N 2p": {"electrons_per_atom": 3.6, "centre_eV": -3.96, "lower_mark_eV": -9.5, "upper_mark_eV": 0.0}}, "shares_within_0.3_eV_of_the_valence_band_top_percent": {"N 2p": 56, "C 2p": 14, "H 1s": 13, "O 2p": 9, "the rest": 8}, "shares_within_0.3_eV_of_the_conduction_band_bottom_percent": {"C 2p": 75, "O 2p": 12, "H 1s": 4, "N 2p": 1, "the rest": 8}, "shares_of_the_highest_filled_state_percent": {"N 2p": 58, "C 2p": 14, "H 1s": 13, "O 2p": 7, "the rest": 8}, "shares_of_the_lowest_empty_state_percent": {"C 2p": 87, "H 1s": 2, "N 2p": 1, "O 2p": 1, "the rest": 10}}, "structure": {"cell": {"a": 10.827, "b": 5.252, "c": 11.688, "beta": 98.01}, "sites": [["C", "2a", 0.017, 0, 0.1087], ["C", "2a", 0.0144, 0.9483, 0.7727], ["C", "2a", 0.1049, 0.3651, 0.2147], ["C", "2a", 0.102, 0.5842, 0.8788], ["C", "2a", 0.1207, 0.1402, 0.1559], ["C", "2a", 0.1188, 0.8092, 0.8194], ["C", "2a", 0.1359, 0.5326, 0.5517], ["C", "2a", 0.2097, 0.7807, 0.554], ["C", "2a", 0.2301, 0.8612, 0.4328], ["C", "2a", 0.2493, 0.9021, 0.8099], ["C", "2a", 0.3159, 0.9607, 0.93], ["C", "2a", 0.3347, 0.7728, 0.6332], ["C", "2a", 0.4274, 0.5702, 0.6067], ["C", "2a", 0.4492, 0.6649, 0.8128], ["C", "2a", 0.4802, 0.0534, 0.281], ["C", "2a", 0.4866, 0.4006, 0.1307], ["H", "2a", 0.0286, 0.8257, 0.062], ["H", "2a", 0.0267, 0.1245, 0.7272], ["H", "2a", 0.0409, 0.563, 0.5084], ["H", "2a", 0.1308, 0.464, 0.6391], ["H", "2a", 0.1416, 0.8849, 0.3765], ["H", "2a", 0.1538, 0.9296, 0.5881], ["H", "2a", 0.1857, 0.4764, 0.2495], ["H", "2a", 0.1829, 0.4749, 0.9158], ["H", "2a", 0.2139, 0.0747, 0.1476], ["H", "2a", 0.1774, 0.384, 0.5038], ["H", "2a", 0.243, 0.0828, 0.7614], ["H", "2a", 0.2801, 0.0422, 0.4339], ["H", "2a", 0.2694, 0.1129, 0.9705], ["H", "2a", 0.285, 0.7191, 0.3935], ["H", "2a", 0.3229, 0.7936, 0.9865], ["H", "2a", 0.3785, 0.9633, 0.6274], ["H", "2a", 0.3784, 0.3896, 0.5888], ["H", "2a", 0.3972, 0.1678, 0.2863], ["H", "2a", 0.4448, 0.5292, 0.8833], ["H", "2a", 0.4492, 0.8594, 0.2602], ["H", "2a", 0.4732, 0.6187, 0.5321], ["O", "2a", 0.3782, 0.4579, 0.1302], ["O", "2a", 0.4401, 0.0549, 0.9226], ["N", "2a", 0.3223, 0.7167, 0.7539]], "relaxed_in": "r²SCAN+rVV10", "starting_structure": "a measured one from the Crystallography Open Database"}, "ground_state": {"method": "r²SCAN+rVV10", "program": "our DFT code", "energy_above_hull_meV_per_atom": 142, "magnetic_order": "none"}, "notes_on_the_results": {"notes": ["The remaining notes are on the crystal's structure and ground state.", "Its volume ends 8% smaller than in the measured structure from which it began. The calculation leaves out thermal and zero-point expansion."]}, "run_times": {"this_property": ["Our DFT code, r²SCAN+rVV10 single point with density of states (80 atoms, 45 k-points, 330-point k-mesh for the density of states): 2.4 min on 16 vCPUs (AMD EPYC)."]}}